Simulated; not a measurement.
{"material": "CoAl(110) on WSi₂(101) (molybdenum disilicide structure)", "family": "metal films on silicides and a germanide", "design": {"metal": "CoAl(110)", "substrate": "WSi2(101)"}, "interface": "CoAl(110) on WSi₂(101) (molybdenum disilicide structure)", "metal_structure": "caesium chloride", "model": "A clean film on a clean face, at 0 K. It is strained to a common cell with at least six of its atoms to a layer, and never to a smaller one or a multiple of that, even where the two lattices match, so it usually meets the face at many different sites. The work of adhesion is the work to part them, or twice the metal's surface energy if that is less. The contact angle follows from it by the Young–Dupré equation.", "method": "r²SCAN+rVV10 with PAW at 450 eV, in the DFT code. The learned potential PET-MAD searched for the face's reconstruction and the film's placing, and DFT relaxed the lowest that it found, with the ceramic's lower half held and the film's outer layers rigid. There is no dipole correction. Each material's crystal and surface energy, and an insulator's band edges, were calculated once beforehand, and aren't among this design's timed runs.", "check_against_measurements": {"summary": "No measurement of wetting was found for these crystals, so the values are unchecked. On insulating oxides and halides, the same method's changes were 0.73 J/m² off, against 0.84 for predicting none.", "properties": {}}, "warnings": ["The film is perfectly ordered, and none of its elements is let gather at a face. Its contact angle is only formal."], "work_of_adhesion_J_per_m2": 4.05, "work_to_part_J_per_m2": 4.05, "work_to_part_before_sides_relax_J_per_m2": 4.26, "work_to_part_by_PET_MAD_J_per_m2": 3.72, "given_back_as_sides_relax_J_per_m2": {"film": 0.13, "ceramic": 0.09}, "contact_angle_degrees": 59, "metal_surface_energy_J_per_m2": 2.67, "ceramic_surface_energy_mean_of_both_faces_J_per_m2": 2.57, "first_layer_above_highest_ceramic_atom_angstrom": 1.79, "first_layer_to_nearest_ceramic_atom": {"Al–Si": {"least_angstrom": 2.43, "mean_angstrom": 2.55, "film_atoms": 6, "film_atoms_near_the_least": 6, "near_means_within_angstrom": 0.35}, "Al–W": {"least_angstrom": 2.88, "mean_angstrom": 2.95, "film_atoms": 6, "film_atoms_near_the_least": 6, "near_means_within_angstrom": 0.35}, "Co–Si": {"least_angstrom": 2.12, "mean_angstrom": 2.22, "film_atoms": 6, "film_atoms_near_the_least": 6, "near_means_within_angstrom": 0.35}, "Co–W": {"least_angstrom": 2.96, "mean_angstrom": 3.11, "film_atoms": 6, "film_atoms_near_the_least": 5, "near_means_within_angstrom": 0.35}}, "in_the_top_angstrom_of_a_cell_of_the_bare_face": "1 Si and 1 W", "area_angstrom2": 67.5, "film_principal_strains": [0.0576, -0.052], "angle_as_laid_between_film_shortest_in_plane_bond_and_face_shortest_repeat_degrees": 57.6, "k_mesh": [4, 3, 1], "crystals": ["WSi₂ is indexed in I4/mmm, with a = 3.205 Å, c = 7.796 Å, as DFT relaxed it. It started from the Crystallography Open Database's entry 1532195, which PET-MAD relaxed first.", "CoAl is indexed in Pm-3m, with a = 2.818 Å, as DFT relaxed it. It started from the Materials Project's entry mp-284, which PET-MAD relaxed first."], "structure_relaxed_by_PET_MAD": {"cell_angstrom": [[-7.878, 2.996, 0.0], [1.091, -8.988, 0.0], [0.0, 0.0, 26.509]], "elements": ["Si", "Si", "Si", "Si", "Si", "W", "W", "W", "W", "W", "Si", "Si", "Si", "Si", "Si", "Si", "Si", "Si", "Si", "Si", "W", "W", "W", "W", "W", "Si", "Si", "Si", "Si", "Si", "Si", "Si", "Si", "Si", "Si", "W", "W", "W", "W", "W", "Si", "Si", "Si", "Si", "Si", "Al", "Al", "Al", "Al", "Al", "Al", "Co", "Co", "Co", "Co", "Co", "Co", "Al", "Al", "Al", "Al", "Al", "Al", "Co", "Co", "Co", "Co", "Co", "Co", "Al", "Al", "Al", "Al", "Al", "Al", "Co", "Co", "Co", "Co", "Co", "Co", "Al", "Al", "Al", "Al", "Al", "Al", "Co", "Co", "Co", "Co", "Co", "Co"], "positions_angstrom": [[-5.544, -4.75, 5.5], [-4.405, -1.754, 5.5], [-1.035, -4.75, 5.5], [-2.175, -7.746, 5.5], [0.104, -1.754, 5.5], [-3.324, -3.881, 6.45], [-2.185, -0.885, 6.45], [-6.694, -0.885, 6.45], [0.045, -6.877, 6.45], [-5.554, 2.111, 6.45], [-5.611, -3.011, 7.328], [-4.471, -0.015, 7.328], [-1.102, -3.011, 7.328], [-2.241, -6.007, 7.328], [-7.841, 2.981, 7.328], [-4.492, -5.151, 8.339], [-3.353, -2.155, 8.339], [0.017, -5.151, 8.339], [-2.213, 0.842, 8.339], [-6.722, 0.842, 8.339], [-2.23, -4.296, 9.342], [-1.091, -1.3, 9.342], [-5.6, -1.3, 9.342], [-6.739, -4.296, 9.342], [-4.46, 1.696, 9.342], [-4.496, -3.445, 10.355], [-3.351, -0.441, 10.356], [0.021, -3.436, 10.338], [-1.12, -6.423, 10.356], [-6.719, 2.553, 10.338], [-3.351, -5.607, 11.318], [-2.226, -2.613, 11.299], [-6.706, -2.572, 11.318], [-1.066, 0.436, 11.298], [-5.566, 0.402, 11.315], [-5.642, -4.74, 12.276], [-4.475, -1.733, 12.307], [-1.115, -4.694, 12.276], [-3.333, 1.272, 12.306], [0.015, -1.72, 12.244], [-3.44, -3.949, 13.161], [-2.211, -0.873, 13.036], [-6.779, -0.781, 13.195], [0.005, -6.748, 13.161], [-5.687, 2.092, 13.195], [-8.182, 2.845, 14.776], [-12.124, 4.328, 15.026], [-9.144, 0.313, 14.774], [-13.077, 1.823, 15.027], [-10.063, -2.183, 14.958], [-6.12, -3.669, 14.958], [-10.712, 2.357, 15.066], [-6.727, 0.841, 14.95], [-11.602, -0.09, 15.124], [-7.69, -1.734, 15.007], [-12.523, -2.586, 15.009], [-8.661, -4.211, 15.122], [-10.224, 3.583, 17.066], [-6.295, 2.111, 16.99], [-11.162, 1.117, 17.067], [-7.248, -0.395, 16.99], [-12.12, -1.386, 17.043], [-8.187, -2.899, 17.042], [-8.722, 1.6, 16.944], [-12.693, 3.111, 17.017], [-9.671, -0.881, 16.983], [-5.752, -2.393, 17.011], [-10.637, -3.381, 17.011], [-6.691, -4.902, 16.982], [-8.266, 2.855, 19.017], [-12.205, 4.353, 19.017], [-9.215, 0.358, 19.017], [-13.154, 1.856, 19.017], [-10.165, -2.138, 19.017], [-6.226, -3.636, 19.017], [-10.71, 2.356, 19.017], [-6.771, 0.858, 19.017], [-11.66, -0.141, 19.017], [-7.72, -1.639, 19.017], [-12.609, -2.638, 19.017], [-8.67, -4.136, 19.017], [-10.235, 3.604, 21.009], [-6.296, 2.106, 21.009], [-11.185, 1.108, 21.009], [-7.246, -0.39, 21.009], [-12.134, -1.389, 21.009], [-8.195, -2.887, 21.009], [-8.74, 1.607, 21.009], [-12.68, 3.105, 21.009], [-9.69, -0.89, 21.009], [-5.751, -2.388, 21.009], [-10.64, -3.387, 21.009], [-6.7, -4.885, 21.009]]}, "structure_relaxed_by_DFT": {"cell_angstrom": [[-7.878, 2.996, 0.0], [1.091, -8.988, 0.0], [0.0, 0.0, 26.509]], "elements": ["Si", "Si", "Si", "Si", "Si", "W", "W", "W", "W", "W", "Si", "Si", "Si", "Si", "Si", "Si", "Si", "Si", "Si", "Si", "W", "W", "W", "W", "W", "Si", "Si", "Si", "Si", "Si", "Si", "Si", "Si", "Si", "Si", "W", "W", "W", "W", "W", "Si", "Si", "Si", "Si", "Si", "Al", "Al", "Al", "Al", "Al", "Al", "Co", "Co", "Co", "Co", "Co", "Co", "Al", "Al", "Al", "Al", "Al", "Al", "Co", "Co", "Co", "Co", "Co", "Co", "Al", "Al", "Al", "Al", "Al", "Al", "Co", "Co", "Co", "Co", "Co", "Co", "Al", "Al", "Al", "Al", "Al", "Al", "Co", "Co", "Co", "Co", "Co", "Co"], "positions_angstrom": [[-5.544, -4.75, 5.5], [-4.405, -1.754, 5.5], [-1.035, -4.75, 5.5], [-2.175, -7.746, 5.5], [0.104, -1.754, 5.5], [-3.324, -3.881, 6.45], [-2.185, -0.885, 6.45], [-6.694, -0.885, 6.45], [0.045, -6.877, 6.45], [-5.554, 2.111, 6.45], [-5.611, -3.011, 7.328], [-4.471, -0.015, 7.328], [-1.102, -3.011, 7.328], [-2.241, -6.007, 7.328], [-7.841, 2.981, 7.328], [-4.492, -5.151, 8.339], [-3.353, -2.155, 8.339], [0.017, -5.151, 8.339], [-2.213, 0.842, 8.339], [-6.722, 0.842, 8.339], [-2.23, -4.296, 9.342], [-1.091, -1.3, 9.342], [-5.6, -1.3, 9.342], [-6.739, -4.296, 9.342], [-4.46, 1.696, 9.342], [-4.486, -3.446, 10.345], [-3.343, -0.444, 10.344], [0.026, -3.438, 10.326], [-1.112, -6.429, 10.345], [-6.714, 2.552, 10.326], [-3.349, -5.622, 11.328], [-2.224, -2.618, 11.313], [-6.694, -2.562, 11.328], [-1.062, 0.439, 11.313], [-5.559, 0.399, 11.333], [-5.637, -4.731, 12.257], [-4.468, -1.727, 12.305], [-1.118, -4.704, 12.257], [-3.331, 1.262, 12.304], [0.014, -1.72, 12.232], [-3.433, -3.943, 13.138], [-2.194, -0.88, 13.024], [-6.8, -0.787, 13.184], [0.005, -6.757, 13.139], [-5.698, 2.109, 13.184], [-8.18, 2.842, 14.811], [-12.168, 4.346, 15.015], [-9.142, 0.311, 14.81], [-13.122, 1.838, 15.015], [-10.091, -2.177, 14.949], [-6.145, -3.656, 14.95], [-10.756, 2.373, 15.016], [-6.737, 0.845, 14.937], [-11.629, -0.059, 15.076], [-7.72, -1.74, 14.988], [-12.542, -2.562, 14.989], [-8.701, -4.217, 15.076], [-10.25, 3.592, 17.033], [-6.32, 2.125, 16.964], [-11.187, 1.127, 17.034], [-7.276, -0.388, 16.964], [-12.142, -1.369, 17.01], [-8.214, -2.897, 17.01], [-8.754, 1.612, 16.927], [-12.722, 3.121, 16.996], [-9.698, -0.872, 16.963], [-5.782, -2.386, 16.994], [-10.664, -3.367, 16.994], [-6.718, -4.892, 16.964], [-8.291, 2.865, 18.997], [-12.23, 4.363, 18.997], [-9.24, 0.368, 18.997], [-13.18, 1.866, 18.997], [-10.19, -2.128, 18.997], [-6.251, -3.626, 18.997], [-10.735, 2.366, 18.997], [-6.796, 0.868, 18.997], [-11.685, -0.131, 18.997], [-7.746, -1.629, 18.997], [-12.634, -2.628, 18.997], [-8.695, -4.126, 18.997], [-10.26, 3.614, 20.989], [-6.321, 2.116, 20.989], [-11.21, 1.117, 20.989], [-7.271, -0.381, 20.989], [-12.16, -1.379, 20.989], [-8.22, -2.877, 20.989], [-8.766, 1.617, 20.989], [-12.705, 3.115, 20.989], [-9.715, -0.88, 20.989], [-5.776, -2.378, 20.989], [-10.665, -3.377, 20.989], [-6.726, -4.875, 20.989]]}, "run_times": ["search of a film's placings with PET-MAD (93 atoms): 72 s on 16 vCPUs (AMD EPYC).", "r²SCAN+rVV10 relaxation of a slab, 5 runs (45 to 93 atoms): 38 to 144 s each on 16 vCPUs (AMD EPYC, Intel Xeon)."]}